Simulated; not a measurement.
{"material": "amorphous Nb₀.₈Si₀.₂O₂.₀₆N₀.₂₃ on GaN", "family": "amorphous insulators on GaN and silicon carbide", "design": {"channel": "GaN", "host": "Nb", "guest": "Si", "share": 0.2, "nitrogen": 0.1}, "what": "one cell of amorphous Nb₀.₈Si₀.₂O₂.₀₆N₀.₂₃", "formula": "Nb25N7O64Si6", "method": "Quenched from the melt with the learned potential PET-MAD, which also gave the vibrations, and relaxed with its cell in r²SCAN (our DFT code). The gap with vibrations is from one snapshot, so its difference from the gap at rest is noisy. A gap is at Γ. It passes over one filled level for every 20 anions, and up to as many empty ones that are spread over fewer than ten atoms. The optical permittivity is from r²SCAN in VASP.", "check_against_measurements": {"summary": "Barriers for holes were compared with 18 photoemission values from three groups, mostly of simple oxides on GaN. A change of insulator within one group's values was 0.63 eV off, against 1.03 eV for predicting no change, but among the metal oxides alone it was hardly better than predicting no change. Barriers for electrons failed the same check (1.6 eV off, no better than no change), and oxynitrides, the interface's own dipole and the other properties are unchecked.", "properties": {"barrier for holes": {"bar": "missed, with an error in a change of 0.63 eV, where 0.5 was allowed and predicting no change gives 1.03", "least_change_taken_as_resolved": "0.65 eV"}}, "failed": {"barrier for electrons": "an error in a change of 1.63 eV, against a bar of 0.50 and 1.60 for predicting no change"}}, "known_limit": "Against 12 measured cases on GaN and SiC, ten of this method's conduction edges were within about 0.8 eV, as often high as low. MgO's was about 3 eV too low, and that of an oxide of Al and Ti 1.5 eV too high. So a change in the barrier for electrons between insulators was no better than predicting none.", "caveats": ["By our own rule, a cell is partly crystallised if its cations' strongest Bragg peak is over half a perfect crystal's. Glassy ones have 0.15 to 0.4 of it, and some lie between.", "The hybrid's gaps of these glasses can miss those of real films by about 2 eV either way. Silica's is 9.9 eV against a measured 8.9 (Afanas'ev and Stesmans, 2000), and MgO's barriers on GaN are 2.3 eV for holes and 0.1 for electrons, against a measured 1.2 and 2.8 (Supardan and colleagues, 2019)."], "quench_ps": 14.1, "partly_crystallised": false, "gap_ev": {"r2scan": 2.924, "hse06": 3.873, "dielectric_dependent_pbe0": 5.047, "dielectric_dependent_pbe0_with_vibrations": 4.963}, "cations": {"Nb": {"anions_around": 5.12, "median_bond_angstrom": 1.943}, "Si": {"anions_around": 4.0, "median_bond_angstrom": 1.623}}, "largest_force_left_ev_angstrom": 0.056, "structure_from_learned_potential": {"lattice_angstrom": [[12.23, 0.0, 0.0], [0.0, 12.23, 0.0], [0.0, 0.0, 12.23]], "sites_fractional": [["O", 0.1784, 0.445, 0.0097], ["O", 0.3219, 0.3773, 0.847], ["O", 0.7105, 0.7795, 0.3803], ["N", 0.9575, 0.6757, 0.4154], ["Nb", 0.7312, 0.241, 0.7168], ["O", 0.6311, 0.3052, 0.4402], ["N", 0.5457, 0.1235, 0.4593], ["O", 0.4704, 0.1853, 0.1034], ["O", 0.2069, 0.6173, 0.341], ["Si", 0.0946, 0.107, 0.7269], ["Nb", 0.7719, 0.3675, 0.4854], ["Nb", 0.9433, 0.1662, 0.4911], ["O", 0.0676, 0.5246, 0.5372], ["O", 0.264, 0.1864, 0.154], ["Nb", 0.3988, 0.0532, 0.4096], ["O", 0.4154, 0.2355, 0.3102], ["O", 0.6468, 0.1091, 0.0161], ["Nb", 0.0856, 0.3853, 0.4417], ["O", 0.3925, 0.3278, 0.6607], ["O", 0.0547, 0.2333, 0.4049], ["O", 0.8038, 0.1805, 0.6034], ["O", 0.0228, 0.4742, 0.3313], ["O", 0.7315, 0.9318, 0.9379], ["O", 0.4369, 0.4085, 0.4625], ["Nb", 0.3957, 0.7796, 0.5522], ["O", 0.6402, 0.3188, 0.0589], ["Nb", 0.0031, 0.1508, 0.9898], ["Nb", 0.802, 0.6529, 0.3974], ["O", 0.5192, 0.9174, 0.0271], ["O", 0.6499, 0.185, 0.2204], ["O", 0.7331, 0.3881, 0.6269], ["O", 0.9405, 0.0264, 0.4424], ["N", 0.2646, 0.7975, 0.6418], ["O", 0.2641, 0.0455, 0.3236], ["Si", 0.3822, 0.2429, 0.1864], ["Nb", 0.4791, 0.2637, 0.5191], ["O", 0.069, 0.7841, 0.2608], ["Nb", 0.4561, 0.9092, 0.1624], ["Nb", 0.4802, 0.6289, 0.1376], ["Si", 0.7351, 0.8848, 0.3004], ["O", 0.5748, 0.2472, 0.6626], ["O", 0.9164, 0.5343, 0.6993], ["Nb", 0.6658, 0.1503, 0.3679], ["N", 0.4016, 0.92, 0.4746], ["O", 0.4396, 0.7606, 0.2085], ["Si", 0.7434, 0.0642, 0.9392], ["Nb", 0.7592, 0.5787, 0.1074], ["Nb", 0.9574, 0.4265, 0.7909], ["Nb", 0.07, 0.6269, 0.2944], ["O", 0.3567, 0.1732, 0.514], ["O", 0.6188, 0.5615, 0.1735], ["O", 0.0275, 0.7454, 0.6536], ["O", 0.1709, 0.3416, 0.5722], ["O", 0.7036, 0.5026, 0.9734], ["O", 0.7339, 0.1206, 0.8189], ["O", 0.5087, 0.7694, 0.6349], ["O", 0.7105, 0.0018, 0.3576], ["O", 0.8575, 0.0967, 0.9993], ["N", 0.0953, 0.0614, 0.057], ["O", 0.3758, 0.6343, 0.4789], ["O", 0.1121, 0.9761, 0.7151], ["O", 0.0679, 0.0113, 0.2592], ["Nb", 0.2343, 0.3168, 0.7062], ["Nb", 0.4791, 0.3112, 0.7977], ["O", 0.8668, 0.8825, 0.2815], ["Si", 0.6008, 0.1988, 0.0985], ["O", 0.0273, 0.1355, 0.8381], ["O", 0.4555, 0.1883, 0.8562], ["O", 0.8102, 0.2167, 0.4012], ["O", 0.2268, 0.4125, 0.3802], ["O", 0.7609, 0.4983, 0.4071], ["O", 0.0177, 0.2974, 0.0537], ["O", 0.066, 0.5742, 0.1451], ["O", 0.0208, 0.147, 0.6237], ["O", 0.8597, 0.3109, 0.7927], ["O", 0.496, 0.4198, 0.9337], ["O", 0.6431, 0.3358, 0.8381], ["O", 0.823, 0.6326, 0.24], ["O", 0.5569, 0.708, 0.028], ["O", 0.8108, 0.6485, 0.5553], ["Nb", 0.3258, 0.4354, 0.9966], ["Nb", 0.9656, 0.6293, 0.5755], ["O", 0.9269, 0.351, 0.513], ["O", 0.4184, 0.543, 0.2615], ["O", 0.099, 0.3846, 0.7744], ["N", 0.2128, 0.1756, 0.7332], ["Nb", 0.348, 0.5127, 0.3916], ["O", 0.9693, 0.5028, 0.9251], ["Nb", 0.6617, 0.8309, 0.037], ["Nb", 0.1332, 0.8557, 0.6185], ["O", 0.3076, 0.9433, 0.1266], ["Nb", 0.0101, 0.9033, 0.34], ["N", 0.6626, 0.8697, 0.1817], ["O", 0.3718, 0.5772, 0.0381], ["O", 0.1033, 0.8812, 0.469], ["O", 0.7742, 0.712, 0.0357], ["Nb", 0.2055, 0.0479, 0.1786], ["O", 0.8712, 0.4659, 0.1137], ["O", 0.4847, 0.0096, 0.2688], ["Si", 0.6273, 0.3993, 0.9554], ["Nb", 0.0158, 0.4537, 0.0619], ["O", 0.3647, 0.3627, 0.1238]]}, "structure_after_r2scan": {"lattice_angstrom": [[12.362, 0.202, -0.152], [0.202, 12.149, -0.034], [-0.152, -0.034, 12.454]], "sites_fractional": [["O", 0.1764, 0.4723, 0.9966], ["O", 0.3217, 0.3702, 0.8515], ["O", 0.7118, 0.7898, 0.3868], ["N", 0.9458, 0.6556, 0.4045], ["Nb", 0.7359, 0.2436, 0.7253], ["O", 0.6335, 0.3005, 0.4617], ["N", 0.5374, 0.1297, 0.4465], ["O", 0.4869, 0.2151, 0.094], ["O", 0.2114, 0.6028, 0.3432], ["Si", 0.0961, 0.1009, 0.7299], ["Nb", 0.7733, 0.3679, 0.5006], ["Nb", 0.9463, 0.1698, 0.495], ["O", 0.0701, 0.5224, 0.5294], ["O", 0.2932, 0.1509, 0.1155], ["Nb", 0.3864, 0.073, 0.3928], ["O", 0.3989, 0.2272, 0.2902], ["O", 0.6536, 0.106, 0.0287], ["Nb", 0.0936, 0.3805, 0.4477], ["O", 0.3894, 0.3152, 0.6697], ["O", 0.0553, 0.2307, 0.4109], ["O", 0.8095, 0.185, 0.6128], ["O", 0.0338, 0.4623, 0.3279], ["O", 0.7355, 0.9344, 0.9456], ["O", 0.4411, 0.4029, 0.4726], ["Nb", 0.3925, 0.7932, 0.5305], ["O", 0.6678, 0.3171, 0.0522], ["Nb", 0.9968, 0.1671, 0.979], ["Nb", 0.7921, 0.6509, 0.3975], ["O", 0.5125, 0.894, 0.0348], ["O", 0.6537, 0.1966, 0.2263], ["O", 0.7345, 0.3898, 0.6401], ["O", 0.9468, 0.0328, 0.4367], ["N", 0.2694, 0.7991, 0.6261], ["O", 0.2483, 0.0701, 0.308], ["Si", 0.381, 0.236, 0.1655], ["Nb", 0.4831, 0.2615, 0.5322], ["O", 0.0686, 0.7742, 0.2809], ["Nb", 0.4426, 0.8947, 0.1644], ["Nb", 0.4844, 0.6087, 0.1512], ["Si", 0.7411, 0.8923, 0.3098], ["O", 0.5787, 0.2436, 0.67], ["O", 0.9256, 0.5246, 0.6851], ["Nb", 0.6648, 0.159, 0.3717], ["N", 0.3852, 0.9333, 0.4499], ["O", 0.4525, 0.7506, 0.2216], ["Si", 0.7463, 0.0669, 0.9463], ["Nb", 0.7343, 0.5904, 0.098], ["Nb", 0.9585, 0.4285, 0.7918], ["Nb", 0.0726, 0.6153, 0.2966], ["O", 0.3554, 0.1818, 0.5073], ["O", 0.6032, 0.5142, 0.1628], ["O", 0.031, 0.743, 0.6355], ["O", 0.1643, 0.335, 0.5849], ["O", 0.6924, 0.5092, 0.966], ["O", 0.7339, 0.1247, 0.8278], ["O", 0.5079, 0.7941, 0.6085], ["O", 0.7148, 0.0105, 0.3663], ["O", 0.8605, 0.1047, 0.0004], ["N", 0.092, 0.0899, 0.0582], ["O", 0.3837, 0.6365, 0.4728], ["O", 0.1148, 0.969, 0.7163], ["O", 0.0669, 0.9983, 0.2412], ["Nb", 0.2328, 0.3085, 0.7153], ["Nb", 0.4804, 0.3038, 0.8045], ["O", 0.8711, 0.882, 0.2943], ["Si", 0.6155, 0.2084, 0.1012], ["O", 0.0245, 0.1291, 0.8351], ["O", 0.4659, 0.1778, 0.8568], ["O", 0.8091, 0.2207, 0.4109], ["O", 0.2345, 0.4044, 0.4011], ["O", 0.7538, 0.4953, 0.4211], ["O", 0.0106, 0.3212, 0.0285], ["O", 0.0662, 0.5812, 0.1476], ["O", 0.0257, 0.1421, 0.6241], ["O", 0.862, 0.3141, 0.8038], ["O", 0.4946, 0.4066, 0.9436], ["O", 0.6414, 0.3383, 0.8385], ["O", 0.769, 0.6245, 0.2443], ["O", 0.5906, 0.692, 0.0707], ["O", 0.8105, 0.654, 0.5539], ["Nb", 0.319, 0.4398, 0.993], ["Nb", 0.9629, 0.626, 0.5673], ["O", 0.9281, 0.3505, 0.5192], ["O", 0.4167, 0.5299, 0.2682], ["O", 0.0971, 0.3757, 0.7856], ["N", 0.2124, 0.1678, 0.7437], ["Nb", 0.3498, 0.5104, 0.3975], ["O", 0.9674, 0.5257, 0.9116], ["Nb", 0.6679, 0.8403, 0.0488], ["Nb", 0.1342, 0.8553, 0.6124], ["O", 0.2913, 0.9148, 0.1306], ["Nb", 0.015, 0.909, 0.3391], ["N", 0.68, 0.8836, 0.1861], ["O", 0.3826, 0.5752, 0.041], ["O", 0.1093, 0.8902, 0.4673], ["O", 0.7818, 0.7206, 0.0392], ["Nb", 0.2043, 0.0416, 0.1665], ["O", 0.8699, 0.4962, 0.0987], ["O", 0.4714, 0.0064, 0.2558], ["Si", 0.6275, 0.3986, 0.956], ["Nb", 0.0085, 0.4756, 0.0491], ["O", 0.3338, 0.3562, 0.1161]]}, "run_times": ["r²SCAN and HSE06 on the channel's crystal in our DFT code (4 atoms): 11 s on 16 vCPUs (Intel Xeon).", "melt, quench and vibrations of the glass with PET-MAD, 6 runs (102 atoms): 1,861 to 2,656 s each on 4 vCPUs (AMD EPYC).", "r²SCAN relaxation of the glass in our DFT code, 5 runs (102 atoms): 194 to 635 s each on 16 vCPUs (AMD EPYC).", "levels of the glass in our DFT code, once with HSE06 and twice with dielectric-dependent PBE0, 5 runs (102 atoms): 323 to 523 s each on 16 vCPUs (AMD EPYC).", "r²SCAN relaxation of the glass in our DFT code, with no result: 286 s on 16 vCPUs (AMD EPYC).", "melt and quench of the insulator on the channel with PET-MAD, 10 runs (288 atoms): 863 to 3,225 s each on 16 vCPUs (AMD EPYC, Intel Xeon).", "r²SCAN relaxation of the stack in our DFT code, 10 runs (378 atoms): 411 to 920 s each on 16 vCPUs (AMD EPYC, Intel Xeon)."]}